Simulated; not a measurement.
{"formula": "Na5US5", "space_group": "C2/m", "property": "Bader charges", "method": {"name": "r²SCAN, with Bader's analysis of the density", "program": "our DFT code", "known_error": "In our tests on over 100 crystals, our DFT code's and VASP's mean charges of an element differed by 0.01 e in the median, and by about 0.3 e at most, in perchlorates, where our DFT code's match a calculation with all the electrons."}, "notes": ["Sites are numbered by element in the order of the structure's list, and are given only where an element's atoms differ by 0.05 e or more.", "A Bader charge is not an oxidation state: in a salt it's usually smaller, and in an alloy it also counts how the atoms share the space.", "Our own script averages the atoms' charges, and gives any maximum of the density on a bond between two like atoms of a non-metal or metalloid to those atoms.", "The values leave out spin–orbit coupling.", "The remaining notes are on the crystal's structure and ground state.", "A partly filled 5f shell has several states in r²SCAN, and a calculation can end in one that is up to 0.1 eV per atom above the lowest, with another gap and another ranking of the magnetic orders.", "The ground state's moments on uranium are the spins alone, without the orbital moments that spin–orbit coupling brings. The real moments on uranium, and their order, may be quite different, or they may vanish.", "r²SCAN puts the filled 5f levels of uranium too high and the empty ones too low, so the real gap may be much wider than r²SCAN's.", "With spin–orbit coupling a gap in r²SCAN is usually too narrow, so it needn't be nearer the real one than the gap without.", "r²SCAN can choose the wrong magnetic order, or give one to a crystal that really has none."], "values": {"mean_charges_e": {"Na": 0.86, "U": 2.21, "S": -1.3}, "charges_of_unlike_sites_e": {"S1": -1.25, "S2": -1.31, "S3": -1.31}, "mean_basin_volumes_Å3": {"Na": 9.9, "U": 18.6, "S": 37.0}}, "structure": {"cell": {"a": 13.132, "b": 5.465, "c": 7.865, "beta": 108.4}, "sites": [["Na", "2a", 0, 0, 0], ["Na", "4i", 0.3061, 0, 0.1747], ["Na", "4i", 0.3177, 0, 0.6403], ["U", "2c", 0, 0, 0.5], ["S", "2d", 0, 0.5, 0.5], ["S", "4i", 0.142, 0, 0.3324], ["S", "4i", 0.1525, 0, 0.8107]], "relaxed_in": "r²SCAN", "starting_structure": "a calculated one from the Open Quantum Materials Database"}, "ground_state": {"method": "r²SCAN", "program": "our DFT code", "energy_above_hull_meV_per_atom": 11, "magnetic_order": "antiferromagnetic"}, "notes_on_the_results": {"notes": ["The basins leave out 6% of the cell, where the density is under 0.001 electrons per bohr³."]}, "run_times": {"this_property": ["Our DFT code, r²SCAN single point with Bader charges (22 atoms, 90 k-points, spin-polarised): 62 s on 16 vCPUs (AMD EPYC)."]}}